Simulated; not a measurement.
{"formula": "Ti2Nb2Ir", "space_group": "I4/mmm", "property": "relaxed structure and formation energy", "method": {"name": "r²SCAN", "program": "dft", "known_error": "On alloys and other crystals with few anions or none in our tests, it missed measured formation enthalpies by 0.05 eV per atom and volumes by 1.5% on average. Its competing phases and elements may have used any of our builds. Put on one zero, their energies agreed within 0.13 meV per atom in nine of ten, but about one magnetic run in fifty ended in another state."}, "notes": ["A learned potential took the relaxation's first steps, and DFT finished it. No distortion of lower symmetry was looked for, except any that an order of spins or orbitals brings, so the crystal may be unstable against one.", "The values with spin–orbit coupling rest on a further run, with no atom moved. All the others leave it out.", "The hull is built from a list of measured and predicted phases of these elements, in the same method. Most of those were relaxed by a learned potential and then loosely by DFT, which in a few left the potential's cell as it was.", "In our tests the cohesive energies of 22 transition metals missed by 0.4 eV per atom on average, and a compound carries its elements' errors in proportion.", "The states at the Fermi level are averaged over about 0.1 eV.", "The formation energy is relative to ω-Ti (lower in r²SCAN than its usual form), bcc Nb and fcc Ir.", "Our list of phases has no other structure of this formula, so none was compared."], "structure": {"cell": {"a": 3.158, "c": 16.338}, "sites": [["Ti", "4e", 0, 0, 0.4048], ["Nb", "4e", 0, 0, 0.1993], ["Ir", "2a", 0, 0, 0]], "relaxed_in": "r²SCAN", "before_relaxation": {"source": "a guess, made by putting other elements into a known structure and scaling its cell", "space_group": "I4/mmm", "cell": {"a": 3.211, "c": 16.111}, "sites": [["Ti", "4e", 0, 0, 0.4034], ["Nb", "4e", 0, 0, 0.2042], ["Ir", "2a", 0, 0, 0]]}}, "values": {"formation_energy_eV_per_atom": -0.43, "energy_above_hull_meV_per_atom": 47, "cohesive_energy_eV_per_atom": 6.3, "band_gap_eV": 0.0, "states_at_fermi_level_per_eV_per_atom": 0.8, "unenhanced_sommerfeld_coefficient_mJ_per_K2_per_mol_of_atoms": 1.89, "density_g_per_cm3": 9.66, "volume_Å3_per_atom": 16.29, "magnetic_order": "none", "formation_energy_with_spin_orbit_eV_per_atom": -0.428, "band_gap_with_spin_orbit_eV": 0.0, "states_at_fermi_level_with_spin_orbit_per_eV_per_atom": 0.81, "dimensions_of_bonding": 3, "is_polar": false, "nearest_neighbours_Å": {"Ti–Ir": 2.72, "Nb–Nb": 2.78}, "neighbours": {"Ti": "4 Ir at 2.72 Å, 5 Nb (4 at 2.81 and 1 at 3.36 Å) and 5 Ti (1 at 3.11 and 4 at 3.16 Å)", "Nb": "8 Nb (4 at 2.78 and 4 at 3.16 Å), 5 Ti (4 at 2.81 and 1 at 3.36 Å) and 1 Ir at 3.26 Å", "Ir": "8 Ti at 2.72 Å, 4 Ir at 3.16 Å and 2 Nb at 3.26 Å"}, "lowest_mixture_of_other_formulas": [{"formula": "Ti2NbIr", "space_group": "Ama2", "share_of_atoms": 0.8, "formation_energy_eV_per_atom": -0.597, "structure_is_from": "OQMD"}, {"formula": "Nb", "share_of_atoms": 0.2}], "energy_above_that_mixture_meV_per_atom": 47}, "notes_on_the_results": {"notes": ["No lower state came from starting with parallel or opposed spins."]}, "run_times": {"relaxation_and_ground_state": ["The learned potential PET-MAD, first guess at the structure, which DFT may not use (5 atoms): 11 s on 4 vCPUs (AMD EPYC).", "r²SCAN single point, 11 runs: from 6 s (5 atoms, 512 k-points, light settings) to 24 s (10 atoms, 256 k-points, spin-polarised, light settings) on 4 vCPUs (AMD EPYC), summing to 2.2 min.", "r²SCAN single point (10 atoms, 288 k-points, spin-polarised, light settings): 12 s on 16 vCPUs (AMD EPYC).", "r²SCAN relaxation (5 atoms, 576 k-points, 6 steps): 12 s on 4 vCPUs (AMD EPYC).", "r²SCAN single point with band energies (5 atoms, 675 k-points, bands at 255 k-points): 11 s on 4 vCPUs (AMD EPYC).", "r²SCAN single point with density of states (5 atoms, 243 k-points, 1,944-point k-mesh for the density of states): 9 s on 4 vCPUs (AMD EPYC).", "r²SCAN+SOC single point with density of states (5 atoms, 243 k-points, 1,944-point k-mesh for the density of states): 13 s on 16 vCPUs (AMD EPYC).", "Together these used 18 vCPU-minutes."]}}